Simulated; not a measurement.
{"material": "amorphous SiO₂/largely crystalline HfO₂ with an oxide layer of 50% Ge and 50% Tl", "family": "dipole layers between amorphous silica and largely crystalline hafnia", "design": {"dopant": "Tl", "codopant": "Ge", "share": 50}, "added_cations_1e14_per_cm2": {"Ge": 3.63, "Tl": 3.63}, "method": "Learned potentials made this structure. NEP89 quenched the two films, and PET-MAD relaxed them, and then, with every mass set to 25 u, melted the middle of the stack at 5000 K, held it at 3200 K for 4.5 ps, cooled it to 1400 K in 9 ps and then to 100 K, and relaxed it. r²SCAN at 500 eV (PAW, Γ point, dipole correction) then relaxed it for up to 12 steps, towards 0.12 eV/Å. Atoms tagged 0 stayed where the potentials put them, and those tagged 2 moved as one body. The undoped stacks' and crystalline oxides' values were calculated beforehand in the DFT code, with the same PAW files. A threshold shift is the vacuum step of a blank, which is the same stack with a layer of HfO₂, less this stack's.", "check_against_measurements": "This method missed its check: for six elements, differences between mean shifts were 0.32 V off, where 0.25 was allowed and predicting no change gives 0.44. That supports a large change's direction, and not its size. The other quantities are unchecked. No measured shift was compared for Ge. No measured shift was compared for Tl.", "limits": "There is no silicon channel, gate metal or fixed charge, and the layer was put at the interface by hand. The potentials have no explicit long-range electrostatics. PET-MAD's energies favour large dipoles more than r²SCAN's do, so it probably exaggerates differences between layers. The slab's free faces can set its gap. The melt's height is fixed by an assumed volume for each oxide, which the added thickness mostly repeats.", "note": "This is one small glass. Its step scatters from glass to glass by 0.6 to 1.2 V, depending on the layer, so only the mean of many is a prediction. A state's shares are as the DFT code divides it among the atoms, and another division would give other shares.", "zero_of_the_shifts": "The blank only adds HfO₂ to HfO₂, which should shift nothing, yet its vacuum step lies 0.26 ± 0.05 V from that of the stack with no layer, for an unknown cause. So the zero of these shifts is unsure by about that much, and those from the blank were mostly more negative than the measured ones.", "threshold_shift_of_all_cells_V": {"mean": -0.809, "standard_error": 0.084, "cells": 128, "mean_from_the_stack_with_no_layer": -0.544}, "r2SCAN": {"vacuum_step_hafnia_less_silica_eV": 0.709, "slab_gap_eV": 2.859, "highest_filled_state_shares": {"Si": 0.0, "O": 0.96, "Hf": 0.04, "Tl": 0.0, "Ge": 0.0}, "lowest_empty_state_shares": {"Si": 0.02, "O": 0.34, "Hf": 0.02, "Tl": 0.62, "Ge": 0.0}, "threshold_shift_V": -2.325, "largest_force_left_eV_per_angstrom": 0.064, "dopants": {"Ge": {"effective_coordination_number": 3.92, "oxygen_bond_angstrom": 1.754, "share_of_its_oxygens_on_Si": 0.2, "share_of_its_oxygens_on_Hf": 0.8}, "Tl": {"effective_coordination_number": 4.03, "oxygen_bond_angstrom": 2.756, "share_of_its_oxygens_on_Si": 0.62, "share_of_its_oxygens_on_Hf": 0.5}}, "Si_O_Si_bridges": 45, "oxygens_on_one_Si": 6, "O_O_bonds": 0}, "structure_from_the_learned_potentials": {"cell_angstrom": [10.5, 10.5, 29.0], "elements": "Si O Si O O O O O O Si O O O O Si Si O Si O Si O O O O Si O Si Si O O Si O O Si Si Si O O O Si O Si O O O Si Si Si Si O O O O O O O O O O O Si Si O O Si O O Si O O O O Hf O O O O O O O O O O O Hf Hf Hf O Hf O O O O O Hf Hf O O Hf O Hf O O O Hf O O O O Hf Hf O O Hf O O O O Hf Hf O O Hf Hf O O Hf O O Hf O O O Hf Hf O O O Hf O Hf O Hf O O O Tl O Ge O Tl O Tl Tl O Ge O O Ge O Ge O", "tags": "111010101100101011100001100001100000100110101101111001101110001000011100111121222112111212221112212122221211222122212111211211122111122112212222111111111111111111", "positions_angstrom": [[5.015, 9.477, 11.137], [10.464, 0.692, 10.136], [2.217, 8.509, 12.335], [9.895, 1.526, 6.13], [5.906, 6.732, 14.208], [2.95, 8.216, 5.408], [2.417, 8.084, 13.838], [3.954, 6.67, 8.833], [5.439, 2.324, 12.694], [0.024, 0.266, 11.716], [7.539, 0.433, 5.361], [5.524, 9.154, 5.333], [1.568, 7.209, 11.597], [8.316, 4.594, 7.773], [7.821, 9.369, 11.37], [4.426, 3.384, 8.656], [2.979, 1.939, 12.338], [6.969, 5.32, 8.454], [1.647, 2.612, 10.392], [0.412, 2.685, 6.673], [1.203, 8.597, 7.319], [1.874, 0.763, 8.297], [1.94, 2.366, 6.256], [6.356, 6.793, 8.007], [8.228, 6.193, 11.215], [10.326, 4.081, 6.108], [7.068, 9.426, 5.803], [8.041, 10.284, 8.403], [0.317, 2.795, 8.302], [5.48, 8.564, 9.87], [1.542, 2.684, 12.033], [9.375, 7.399, 7.353], [2.1, 6.208, 6.902], [9.219, 7.242, 5.736], [4.06, 9.236, 6.062], [2.875, 1.327, 7.107], [0.315, 1.658, 12.491], [3.12, 4.274, 8.327], [8.546, 5.795, 5.411], [6.967, 5.55, 14.035], [6.372, 9.553, 12.08], [1.636, 7.568, 6.129], [8.069, 7.793, 11.23], [5.764, 4.244, 8.302], [7.385, 5.477, 10.021], [4.362, 1.949, 11.516], [8.265, 1.59, 6.238], [5.09, 7.765, 8.518], [0.571, 6.732, 10.435], [4.557, 3.014, 10.265], [7.693, 10.164, 9.95], [0.289, 7.352, 5.203], [3.415, 0.221, 6.064], [9.806, 5.894, 11.017], [3.697, 8.801, 11.732], [9.588, 9.929, 8.067], [5.622, 1.539, 15.523], [4.685, 0.525, 10.799], [9.062, 10.122, 12.115], [7.849, 1.303, 7.817], [10.303, 8.498, 8.117], [2.657, 5.803, 8.377], [1.423, 5.855, 9.405], [7.112, 9.356, 7.435], [8.732, 4.411, 6.23], [4.313, 8.902, 7.614], [8.168, 8.371, 5.202], [0.95, 1.686, 9.289], [1.21, 9.738, 12.031], [10.495, 8.048, 9.658], [4.19, 2.051, 7.753], [7.878, 3.098, 5.737], [2.184, 2.088, 16.071], [4.255, 8.796, 20.106], [3.589, 1.811, 17.595], [0.573, 8.616, 15.941], [0.758, 4.334, 23.797], [2.356, 3.772, 19.457], [4.26, 4.335, 23.798], [0.759, 9.584, 23.798], [9.511, 1.925, 21.788], [5.977, 3.748, 18.93], [6.562, 6.056, 17.356], [7.759, 9.583, 23.797], [4.657, 0.219, 16.922], [5.773, 7.834, 15.937], [6.054, 9.394, 19.671], [4.261, 9.583, 23.798], [3.672, 7.712, 18.547], [6.01, 9.9, 21.978], [6.008, 1.927, 21.788], [9.511, 9.9, 21.977], [7.632, 0.334, 20.231], [2.622, 0.346, 15.4], [2.543, 8.811, 15.723], [2.509, 8.433, 23.368], [4.256, 7.143, 23.735], [8.291, 3.887, 16.745], [9.51, 3.184, 23.37], [2.11, 6.527, 18.347], [4.26, 5.768, 22.268], [7.762, 4.334, 23.798], [7.762, 7.142, 23.738], [4.261, 1.893, 23.745], [9.54, 0.492, 19.392], [2.509, 4.652, 21.979], [4.445, 1.133, 20.089], [0.333, 5.834, 20.122], [9.51, 4.648, 21.975], [6.01, 3.183, 23.371], [9.51, 8.432, 23.369], [8.649, 2.261, 18.962], [0.76, 7.142, 23.742], [4.261, 0.521, 22.272], [2.504, 7.179, 21.784], [6.161, 0.579, 18.22], [0.76, 1.893, 23.744], [1.116, 1.838, 17.884], [9.446, 8.869, 16.933], [9.828, 2.708, 17.271], [2.512, 1.931, 21.79], [9.196, 6.765, 17.582], [9.215, 7.143, 19.68], [2.51, 3.185, 23.372], [9.38, 0.379, 17.321], [0.869, 0.723, 20.157], [2.528, 1.832, 19.465], [6.011, 4.651, 21.98], [6.011, 7.176, 21.786], [6.383, 2.002, 19.611], [9.916, 8.925, 18.952], [0.339, 2.622, 15.492], [7.765, 5.615, 19.981], [7.761, 0.518, 22.27], [0.759, 5.77, 22.268], [5.495, 8.681, 17.824], [4.74, 6.164, 19.53], [7.76, 1.892, 23.74], [0.761, 0.52, 22.271], [4.812, 9.426, 15.33], [7.762, 5.767, 22.268], [9.513, 7.176, 21.786], [6.01, 8.433, 23.368], [2.511, 9.904, 21.981], [3.503, 3.285, 14.917], [7.649, 5.464, 12.534], [0.517, 5.124, 14.712], [6.303, 4.118, 14.39], [5.12, 2.803, 14.463], [3.049, 9.507, 17.622], [3.503, 5.48, 13.042], [7.688, 8.696, 15.985], [7.832, 0.59, 14.846], [7.654, 2.747, 11.059], [7.516, 8.152, 19.672], [6.233, 5.46, 19.08], [3.808, 7.272, 16.393], [0.291, 4.418, 17.679], [1.348, 5.084, 18.889], [1.401, 4.128, 12.616], [8.184, 5.581, 16.751], [8.229, 5.919, 15.015]]}, "structure_after_r2SCAN": {"cell_angstrom": [10.5, 10.5, 29.0], "elements": "Si O Si O O O O O O Si O O O O Si Si O Si O Si O O O O Si O Si Si O O Si O O Si Si Si O O O Si O Si O O O Si Si Si Si O O O O O O O O O O O Si Si O O Si O O Si O O O O Hf O O O O O O O O O O O Hf Hf Hf O Hf O O O O O Hf Hf O O Hf O Hf O O O Hf O O O O Hf Hf O O Hf O O O O Hf Hf O O Hf Hf O O Hf O O Hf O O O Hf Hf O O O Hf O Hf O Hf O O O Tl O Ge O Tl O Tl Tl O Ge O O Ge O Ge O", "tags": "111010101100101011100001100001100000100110101101111001101110001000011100111121222112111212221112212122221211222122212111211211122111122112212222111111111111111111", "positions_angstrom": [[5.077, 9.497, 11.109], [10.536, 0.657, 10.154], [2.297, 8.527, 12.355], [9.895, 1.526, 6.13], [6.075, 6.715, 14.291], [2.95, 8.216, 5.408], [2.634, 8.095, 13.833], [3.954, 6.67, 8.833], [5.532, 2.374, 12.672], [0.087, 0.27, 11.741], [7.539, 0.433, 5.361], [5.524, 9.154, 5.333], [1.616, 7.241, 11.611], [8.316, 4.594, 7.773], [7.87, 9.395, 11.373], [4.426, 3.384, 8.656], [3.066, 1.897, 12.303], [6.972, 5.308, 8.474], [1.668, 2.627, 10.39], [0.412, 2.685, 6.673], [1.203, 8.597, 7.319], [1.874, 0.763, 8.297], [1.94, 2.366, 6.256], [6.352, 6.779, 7.988], [8.289, 6.232, 11.182], [10.326, 4.081, 6.108], [7.068, 9.426, 5.803], [8.041, 10.284, 8.403], [0.317, 2.795, 8.302], [5.518, 8.559, 9.849], [1.645, 2.682, 12.037], [9.375, 7.399, 7.353], [2.1, 6.208, 6.902], [9.219, 7.242, 5.736], [4.06, 9.236, 6.062], [2.875, 1.327, 7.107], [0.391, 1.677, 12.493], [3.12, 4.274, 8.327], [8.546, 5.795, 5.411], [7.183, 5.6, 14.073], [6.413, 9.525, 12.078], [1.636, 7.568, 6.129], [8.154, 7.83, 11.199], [5.764, 4.244, 8.302], [7.415, 5.527, 10.017], [4.463, 1.966, 11.498], [8.265, 1.59, 6.238], [5.1, 7.755, 8.515], [0.62, 6.762, 10.45], [4.544, 3.035, 10.256], [7.72, 10.166, 9.949], [0.289, 7.352, 5.203], [3.415, 0.221, 6.064], [9.862, 5.907, 10.999], [3.717, 8.862, 11.644], [9.588, 9.929, 8.067], [5.885, 1.604, 15.5], [4.813, 0.555, 10.772], [9.106, 10.154, 12.124], [7.849, 1.303, 7.817], [10.303, 8.498, 8.117], [2.657, 5.803, 8.377], [1.448, 5.87, 9.417], [7.112, 9.356, 7.435], [8.732, 4.411, 6.23], [4.313, 8.902, 7.614], [8.168, 8.371, 5.202], [0.964, 1.694, 9.3], [1.246, 9.737, 12.121], [10.536, 8.063, 9.652], [4.19, 2.051, 7.753], [7.878, 3.098, 5.737], [2.481, 2.154, 16.072], [4.612, 8.954, 20.109], [3.905, 1.911, 17.572], [0.91, 8.734, 15.951], [1.129, 4.483, 23.789], [2.713, 3.892, 19.428], [4.631, 4.484, 23.79], [1.13, 9.733, 23.79], [9.882, 2.074, 21.78], [6.353, 3.872, 18.925], [6.897, 6.18, 17.356], [8.13, 9.732, 23.789], [4.974, 0.314, 16.96], [6.081, 7.93, 15.971], [6.431, 9.503, 19.693], [4.632, 9.732, 23.79], [4.01, 7.847, 18.586], [6.381, 10.05, 21.97], [6.379, 2.076, 21.78], [9.882, 10.049, 21.969], [7.988, 0.47, 20.215], [2.928, 0.431, 15.373], [2.888, 8.899, 15.714], [2.88, 8.582, 23.36], [4.627, 7.292, 23.727], [8.641, 4.018, 16.737], [9.882, 3.332, 23.362], [2.45, 6.658, 18.333], [4.631, 5.917, 22.26], [8.133, 4.483, 23.79], [8.133, 7.291, 23.73], [4.632, 2.042, 23.737], [9.908, 0.601, 19.393], [2.88, 4.801, 21.971], [4.796, 1.28, 20.073], [0.69, 5.933, 20.102], [9.882, 4.796, 21.967], [6.381, 3.332, 23.363], [9.882, 8.581, 23.361], [9.038, 2.372, 18.947], [1.131, 7.29, 23.734], [4.632, 0.67, 22.264], [2.875, 7.328, 21.776], [6.501, 0.696, 18.213], [1.132, 2.042, 23.736], [1.435, 1.939, 17.891], [9.788, 8.976, 16.939], [10.166, 2.83, 17.277], [2.883, 2.08, 21.782], [9.551, 6.873, 17.551], [9.599, 7.262, 19.683], [2.881, 3.334, 23.364], [9.699, 0.484, 17.294], [1.237, 0.836, 20.152], [2.871, 1.955, 19.473], [6.382, 4.8, 21.972], [6.382, 7.325, 21.778], [6.719, 2.12, 19.619], [10.291, 9.042, 18.941], [0.649, 2.708, 15.474], [8.132, 5.757, 19.965], [8.132, 0.667, 22.262], [1.13, 5.919, 22.26], [5.838, 8.786, 17.838], [5.098, 6.294, 19.534], [8.131, 2.041, 23.732], [1.132, 0.669, 22.263], [5.12, 9.512, 15.344], [8.133, 5.916, 22.26], [9.884, 7.325, 21.778], [6.381, 8.582, 23.36], [2.882, 10.053, 21.973], [3.761, 3.391, 14.887], [7.768, 5.54, 12.536], [0.862, 5.224, 14.836], [6.644, 4.08, 14.326], [5.352, 2.854, 14.453], [3.366, 9.609, 17.613], [3.688, 5.477, 12.891], [8.02, 8.813, 15.957], [8.151, 0.654, 14.989], [8.116, 2.834, 12.099], [7.9, 8.28, 19.609], [6.592, 5.582, 19.09], [4.136, 7.374, 16.419], [0.67, 4.534, 17.636], [1.708, 5.205, 18.867], [1.554, 4.131, 12.621], [8.508, 5.708, 16.743], [8.478, 5.998, 14.987]]}, "run_times": ["melt and quench of 2 cells with the learned potential PET-MAD, 64 runs (162 atoms): 2,270 to 5,699 s each on 4 vCPUs (AMD EPYC, Intel Xeon).", "r²SCAN relaxation, 128 runs (162 atoms): 89 to 699 s each on 16 vCPUs (AMD EPYC, Intel Xeon).", "HSE06 single point, 4 runs (162 atoms): 408 to 1,136 s each on 16 vCPUs (AMD EPYC, Intel Xeon)."]}